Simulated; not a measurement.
{"formula": "Mg30MnAlO32", "space_group": "P4/mmm", "property": "electric field gradients and quadrupole couplings", "method": {"name": "r²SCAN+U (U = 1.7 eV on Mn)", "program": "dft", "known_error": "In our tests on 74 crystals, none a known magnet or with a U, 83 quadrupole couplings lay typically 10% from the measured ones, but small ones can be far off, and in four salts with nearly degenerate d orbitals Fe's Mössbauer splittings were mostly 1.6 to 3 times too large."}, "notes": ["The gradients are for atoms at rest. Vzz is the tensor's principal value of largest size. A coupling is the size of eQVzz/h, for the isotope's tabulated quadrupole moment Q (Stone, IAEA, INDC(NDS)-0833, 2021). A site's number counts its element's sites in the structure's order.", "The remaining notes are on the crystal's structure and ground state.", "r²SCAN+U can choose the wrong magnetic order, or give one to a crystal that really has none."], "caution": "Some of these results are doubtful; see the notes after them.", "values": {"sites": {"Mg1": {"Vzz_1e21_V_per_m2": 0.47, "asymmetry": 0.1, "isotope": "25Mg", "quadrupole_coupling_size_MHz": 2.24, "highest_NQR_line_MHz": 0.671}, "Mg2": {"Vzz_1e21_V_per_m2": -0.3, "asymmetry": 0.02, "isotope": "25Mg", "quadrupole_coupling_size_MHz": 1.44, "highest_NQR_line_MHz": 0.433}, "Mg3": {"Vzz_1e21_V_per_m2": 1.61, "asymmetry": 0.33, "isotope": "25Mg", "quadrupole_coupling_size_MHz": 7.74, "highest_NQR_line_MHz": 2.28}, "Mg4": {"Vzz_1e21_V_per_m2": -1.8, "asymmetry": 0.34, "isotope": "25Mg", "quadrupole_coupling_size_MHz": 8.66, "highest_NQR_line_MHz": 2.54}, "Mg5": {"Vzz_1e21_V_per_m2": -0.29, "asymmetry": 0.75, "isotope": "25Mg", "quadrupole_coupling_size_MHz": 1.39, "highest_NQR_line_MHz": 0.385}, "Mg6": {"Vzz_1e21_V_per_m2": 0.18, "asymmetry": 0.2, "isotope": "25Mg", "quadrupole_coupling_size_MHz": 0.871, "highest_NQR_line_MHz": 0.259}, "Mg7": {"Vzz_1e21_V_per_m2": -0.09, "asymmetry": 0.5, "isotope": "25Mg", "quadrupole_coupling_size_MHz": 0.434, "highest_NQR_line_MHz": 0.125}, "Mg8": {"Vzz_1e21_V_per_m2": 0.4, "asymmetry": 0.13, "isotope": "25Mg", "quadrupole_coupling_size_MHz": 1.91, "highest_NQR_line_MHz": 0.57}, "Mn": {"Vzz_1e21_V_per_m2": 9.53, "asymmetry": 0.93, "isotope": "55Mn", "quadrupole_coupling_size_MHz": 76.1, "highest_NQR_line_MHz": 20.3}, "Al": {"Vzz_1e21_V_per_m2": -3.34, "asymmetry": 0.01, "Vzz_axis": "along c (towards a neighbouring O)", "isotope": "27Al", "quadrupole_coupling_size_MHz": 11.8, "highest_NQR_line_MHz": 3.55}, "O1": {"Vzz_1e21_V_per_m2": 0.05, "asymmetry": 0.02, "isotope": "17O", "quadrupole_coupling_size_MHz": 0.028, "highest_NQR_line_MHz": 0.008}, "O2": {"Vzz_1e21_V_per_m2": 2.29, "asymmetry": 0.35, "isotope": "17O", "quadrupole_coupling_size_MHz": 1.42, "highest_NQR_line_MHz": 0.415}, "O3": {"Vzz_1e21_V_per_m2": 0.09, "asymmetry": 0.73, "isotope": "17O", "quadrupole_coupling_size_MHz": 0.057, "highest_NQR_line_MHz": 0.016}, "O4": {"Vzz_1e21_V_per_m2": 0.38, "asymmetry": 0.57, "isotope": "17O", "quadrupole_coupling_size_MHz": 0.236, "highest_NQR_line_MHz": 0.067}, "O5": {"Vzz_1e21_V_per_m2": -0.3, "asymmetry": 0.32, "isotope": "17O", "quadrupole_coupling_size_MHz": 0.186, "highest_NQR_line_MHz": 0.055}, "O6": {"Vzz_1e21_V_per_m2": 0.28, "asymmetry": 0.57, "isotope": "17O", "quadrupole_coupling_size_MHz": 0.175, "highest_NQR_line_MHz": 0.05}, "O7": {"Vzz_1e21_V_per_m2": 2.25, "asymmetry": 0.3, "isotope": "17O", "quadrupole_coupling_size_MHz": 1.39, "highest_NQR_line_MHz": 0.411}, "O8": {"Vzz_1e21_V_per_m2": 0.24, "asymmetry": 0.53, "isotope": "17O", "quadrupole_coupling_size_MHz": 0.148, "highest_NQR_line_MHz": 0.042}}}, "structure": {"cell": {"a": 8.409, "c": 8.436}, "sites": [["Mg", "1a", 0, 0, 0], ["Mg", "1b", 0, 0, 0.5], ["Mg", "2e", 0, 0.5, 0.5], ["Mg", "2f", 0, 0.5, 0], ["Mg", "4j", 0.2506, 0.2506, 0], ["Mg", "4k", 0.2499, 0.2499, 0.5], ["Mg", "8s", 0.2503, 0, 0.2492], ["Mg", "8t", 0.2513, 0.5, 0.2473], ["Mn", "1c", 0.5, 0.5, 0], ["Al", "1d", 0.5, 0.5, 0.5], ["O", "2g", 0, 0, 0.2515], ["O", "2h", 0.5, 0.5, 0.2817], ["O", "4i", 0, 0.5, 0.2544], ["O", "4l", 0.2485, 0, 0], ["O", "4m", 0.2514, 0, 0.5], ["O", "4n", 0.238, 0.5, 0], ["O", "4o", 0.2606, 0.5, 0.5], ["O", "8r", 0.2504, 0.2504, 0.2505]], "relaxed_in": "r²SCAN+U (U = 1.7 eV on Mn)", "starting_structure": "a calculated one from the Materials Project"}, "ground_state": {"method": "r²SCAN+U", "program": "dft", "energy_above_hull_meV_per_atom": 54, "magnetic_order": "ferromagnetic", "kind_of_order_is_decided_in_this_method": false}, "notes_on_the_results": {"notes": ["By Löwdin's projections, Al's p orbital along the axis of Vzz holds 0.50 electrons, and the two across it 0.49 each on average. These counts move charge from anions to cations, so they compare only between sites with like neighbours, and to about 0.03 electron. In our tests an imbalance of under 0.2 electron followed the gradient poorly.", "At Mg1, Mg2, Mg3, Mg4, Mg5, Mg6, Mg7, Mg8, Mn, O1, O2, O3, O4, O5, O6, O7 and O8, a coarser mesh of k-points may change the gradient by up to a quarter, or by 0.04 × 10²¹ V/m² where it is small.", "The gradients are those of the magnetic state, whose order, uneven filling of the orbitals or slight distortion can give a site a gradient or an asymmetry that the structure's symmetry forbids. Where it makes a site's atoms differ, the largest is given. Vzz runs from −0.29 to −0.20 at Mg5 and from +0.16 to +0.18 at Mg6. An NQR line leaves out the hyperfine field of that order, which would split it.", "Where the asymmetry is near 1, Vzz's sign and axis say little.", "The remaining notes are on the crystal's structure and ground state.", "The lowest calculated mixture of competing phases rests on the fitted energy of Mn, with which that metal's compounds are usually off by 0.1 eV for each of its atoms, and seldom by over 0.3. Alloys and other metal-rich compounds of Mn are left out in r²SCAN+U, and one of them might lower the mixture.", "The magnetic order is undecided, since the lowest states are too close to rank with confidence. The spins lie 8.4 Å or more apart and hardly couple, so they would be paramagnetic at all but the lowest temperatures.", "The electrons with a U may settle in several states, and this is the lowest that a search found in this cell.", "The ground state's Fermi level lies about 0.2 eV above a gap of about 1.6 eV, with 1 electron between them for every 64 atoms. A functional without exact exchange, or a high symmetry, can spread out a carrier that the real crystal traps.", "The crystal comes out as a metal with its U, which suits insulators: a U favours moments, and an order of charges or orbitals that would open a gap can be missed."]}, "run_times": {"this_property": ["r²SCAN+U single point with electric field gradients, 2 runs (64 atoms, spin-polarised): 1.9 min (180 k-points) and 2.8 min (96 k-points) on 16 vCPUs.", "r²SCAN+U single point (64 atoms, 288 k-points, spin-polarised): 9.8 min on 16 vCPUs (AMD EPYC).", "Together these used 3.9 vCPU-hours."]}}